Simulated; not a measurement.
{"formula": "BaAg2GeF8", "space_group": "P2/m", "property": "relaxed structure and formation energy", "method": {"name": "r²SCAN", "program": "dft", "known_error": "On oxides and halides in our tests, it missed measured formation enthalpies by 0.07 eV per atom and volumes by 1% on average. Its competing phases and elements may have used any of our builds. Put on one zero, their energies agreed within 0.13 meV per atom in nine of ten, but about one magnetic run in fifty ended in another state."}, "notes": ["A learned potential took the relaxation's first steps, and DFT finished it. No distortion of lower symmetry was looked for, except any that an order of spins or orbitals brings, so the crystal may be unstable against one.", "The hull is built from a list of measured and predicted phases of these elements, in the same method. Most of those were relaxed by a learned potential and then loosely by DFT, which in a few left the potential's cell as it was.", "In our tests the cohesive energies of 22 transition metals missed by 0.4 eV per atom on average, and a compound carries its elements' errors in proportion.", "A label such as F1 counts that element's sites, in the structure's order.", "Our list of phases has no other structure of this formula, so none was compared.", "r²SCAN puts Cu's and Ag's filled d levels too high, so such a compound's gap is typically 1 to 2 eV too narrow, and can close."], "values": {"formation_energy_eV_per_atom": -2.547, "energy_above_hull_meV_per_atom": 87, "cohesive_energy_eV_per_atom": 4.1, "band_gap_eV": 2.34, "gap_is_direct": true, "least_direct_gap_eV": 2.34, "density_g_per_cm3": 5.22, "volume_Å3_per_atom": 15.32, "magnetic_order": "none", "dimensions_of_bonding": 3, "is_polar": false, "nearest_neighbours_Å": {"Ge–F": 1.8, "Ag–F": 2.36, "Ba–F": 2.64}, "neighbours": {"Ag": "6 F (2 at 2.36, 2 at 2.46 and 2 at 2.63 Å) [2 more F at 3.11 Å]", "Ba": "8 F (2 at 2.64, 2 at 2.67 and 4 at 2.75 Å)", "Ge": "6 F (2 at 1.80 and 4 at 1.81 Å) [GeF₆ octahedron, angles 87 to 93°]", "F1": "2 Ag at 2.36 Å (110° apart) and 2 Ba at 2.64 and 2.67 Å", "F2": "1 Ge at 1.80 Å and 2 Ag at 2.46 Å", "F3": "1 Ge at 1.81 Å, 1 Ag at 2.63 Å and 1 Ba at 2.75 Å"}, "shortest_distances_of_other_pairs_Å": {"Ag–Ag": 3.68, "Ag–Ge": 3.75, "Ba–Ge": 3.77, "Ag–Ba": 3.8}, "lowest_mixture_of_other_formulas": [{"formula": "BaGeF6", "space_group": "R-3m", "share_of_atoms": 0.667, "formation_energy_eV_per_atom": -3.37, "structure_is_from": "the Materials Project"}, {"formula": "AgF", "space_group": "P6_3/mmc", "share_of_atoms": 0.333, "formation_energy_eV_per_atom": -1.159, "structure_is_from": "our own calculations"}], "energy_above_that_mixture_meV_per_atom": 87}, "structure": {"cell": {"a": 4.515, "b": 7.546, "c": 5.459, "beta": 98.75}, "sites": [["Ag", "2i", 0, 0.2561, 0], ["Ba", "1g", 0.5, 0, 0.5], ["Ge", "1h", 0.5, 0.5, 0.5], ["F", "2m", 0.0435, 0, 0.7584], ["F", "2n", 0.1518, 0.5, 0.2909], ["F", "4o", 0.375, 0.3253, 0.6883]], "relaxed_in": "r²SCAN", "before_relaxation": {"source": "a calculated one from the Alexandria database", "space_group": "P2/m", "cell": {"a": 4.619, "b": 7.634, "c": 5.643, "beta": 97.43}, "sites": [["Ag", "2i", 0, 0.2548, 0], ["Ba", "1g", 0.5, 0, 0.5], ["Ge", "1h", 0.5, 0.5, 0.5], ["F", "2m", 0.027, 0, 0.7547], ["F", "2n", 0.1661, 0.5, 0.2862], ["F", "4o", 0.3637, 0.3238, 0.6799]]}}, "notes_on_the_results": {"notes": ["Through its 6 F, Ag shares edges with 2 Ag and 2 Ba, and corners with 2 Ba and 4 Ge. Through its 8 F, Ba shares edges with 4 Ag, 2 Ba and 2 Ge, and corners with 4 Ag. Through its 6 F, Ge shares edges with 2 Ba, and corners with 8 Ag.", "The formation energy is relative to fcc Ag, bcc Ba, diamond Ge and F₂ molecules.", "The AgF in the mixture lies 20 meV per atom below a measured form, which is in space group Fm-3m (COD 9008598).", "No moments survive from a start with parallel spins.", "The band gap is direct, at Γ."]}, "run_times": {"relaxation_and_ground_state": ["The learned potential PET-MAD, first guess at the structure, which DFT may not use (12 atoms): 15 s on 4 vCPUs (AMD EPYC).", "r²SCAN single point, 2 runs (12 atoms): 15 s (48 k-points, spin-polarised) and 40 s (224 k-points) on 4 vCPUs.", "r²SCAN relaxation (12 atoms, 48 k-points, 6 steps): 18 s on 4 vCPUs (AMD EPYC).", "r²SCAN single point with band energies (12 atoms, 48 k-points, bands at 115 k-points): 11 s on 16 vCPUs (AMD EPYC).", "r²SCAN single point with band energies (12 atoms, 48 k-points, bands at 5 k-points): 12 s on 4 vCPUs (AMD EPYC).", "Together these used 9.6 vCPU-minutes."]}}